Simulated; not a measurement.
{"formula": "Ba5Al3F19", "space_group": "I4/m", "property": "lattice thermal conductivity", "of": {"temperature_K": 300}, "method": {"name": "harmonic phonons by finite displacements in r²SCAN", "program": "Our DFT code for the forces and phonopy 4.13 for the interpolation, with our own scripts for the force constants and sums", "known_error": "In our tests of r²SCAN, 11 of 136 crystals with a measured structure had an imaginary mode, and in 7 crystals whose lowest mode was at 20i to 73i cm⁻¹, VASP's lay within 9 cm⁻¹ of it."}, "notes": ["Wavevectors q are in the reciprocal axes of the conventional cell.", "The remaining notes are on the crystal's structure and ground state.", "The gap of a halide in r²SCAN is typically 25 to 35% too narrow, by our tests."], "values": {"conductivity_W_per_m_K": null}, "structure": {"cell": {"a": 14.568, "c": 7.481}, "sites": [["Ba", "4d", 0, 0.5, 0.25], ["Ba", "8h", 0.0542, 0.2138, 0], ["Ba", "8h", 0.26, 0.4136, 0], ["Al", "4e", 0, 0, 0.2533], ["Al", "8h", 0.1775, 0.6579, 0], ["F", "2a", 0, 0, 0], ["F", "2b", 0, 0, 0.5], ["F", "8h", 0.0754, 0.3833, 0], ["F", "8h", 0.1232, 0.5471, 0], ["F", "8h", 0.233, 0.2339, 0], ["F", "16i", 0.0497, 0.8884, 0.2413], ["F", "16i", 0.0949, 0.6956, 0.1688], ["F", "16i", 0.114, 0.2432, 0.3338]], "relaxed_in": "r²SCAN", "starting_structure": "a calculated one from the Materials Project"}, "ground_state": {"method": "r²SCAN", "program": "our DFT code", "energy_above_hull_meV_per_atom": 13, "magnetic_order": "none"}, "notes_on_the_results": {"notes": ["No conductivity was calculated, since the Boltzmann equation needs every phonon to be real.", "There are imaginary modes at 4 of the 4 wavevectors that were calculated. The lowest calculated mode is 45i cm⁻¹ at q = (1/2, 1/2, 0). It has 71% of its kinetic energy on F and 29% on Ba. F moves furthest. So the crystal would distort at 0 K, unless zero-point motion prevents it. Heat can make such a structure stable, which harmonic phonons can't show."]}, "run_times": {"this_property": ["Our DFT code, r²SCAN single point, 206 runs: from 18 s (54 atoms, 24 k-points) to 2.2 min (108 atoms, 12 k-points) on 16 vCPUs, summing to 2.5 h.", "Our DFT code, r²SCAN DFPT permittivity and Born charges with their ground state (54 atoms, 3×3×3 k-mesh, further k-points of its own for the field's response): 34 s on 16 vCPUs (AMD EPYC).", "phonopy, phonon spectrum and thermal properties from given force constants (54 atoms): 37 s on 4 vCPUs (AMD EPYC).", "phonopy, phonon density of states from given force constants (54 atoms): 13 s on 4 vCPUs (AMD EPYC).", "Together these used 41 vCPU-hours."]}}